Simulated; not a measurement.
{"formula": "La2YIn", "space_group": "P4/mmm", "property": "electric field gradients and quadrupole couplings", "method": {"name": "r²SCAN", "program": "dft", "known_error": "In our tests on 74 crystals, 83 quadrupole couplings of various elements lay typically 10% from the measured ones, and within 25% four times in five, though small ones can be far off."}, "notes": ["The gradients are for atoms at rest. Vzz is the tensor's principal value of largest size. A coupling is the size of eQVzz/h, for the isotope's tabulated quadrupole moment Q (Stone, IAEA, INDC(NDS)-0833, 2021).", "Spin–orbit coupling is left out, which can move the gradients at and beside In. In our tests it moved some heavy elements' by next to nothing, and Bi's in Bi₂Se₃ by over half."], "caution": "Some of these results are doubtful; see the notes after them.", "values": {"sites": {"La": {"Vzz_1e21_V_per_m2": 12.4, "asymmetry": 0.77, "isotope": "139La", "quadrupole_coupling_size_MHz": 62.0, "highest_NQR_line_MHz": 12.4}, "Y": {"Vzz_1e21_V_per_m2": 3.2, "asymmetry": 0.0}, "In": {"Vzz_1e21_V_per_m2": 2.36, "asymmetry": 0.0, "Vzz_axis": "along c", "isotope": "115In", "quadrupole_coupling_size_MHz": 44.1, "highest_NQR_line_MHz": 7.35}}}, "structure": {"cell": {"a": 4.894, "c": 5.224}, "sites": [["La", "2e", 0, 0.5, 0.5], ["Y", "1a", 0, 0, 0], ["In", "1c", 0.5, 0.5, 0]], "relaxed_in": "r²SCAN", "starting_structure": "a calculated one from the Alexandria database"}, "ground_state": {"method": "r²SCAN", "program": "dft", "energy_above_hull_meV_per_atom": 26, "magnetic_order": "none"}, "notes_on_the_results": {"notes": ["By Löwdin's projections, In's p orbital along the axis of Vzz holds 0.77 electrons, and the two across it 0.87 each on average. These counts move charge from anions to cations, so they compare only between sites with like neighbours, and to about 0.03 electron. In our tests an imbalance of under 0.2 electron followed the gradient poorly.", "At La and Y, a coarser mesh of k-points may change the gradient by up to a quarter, or by 0.04 × 10²¹ V/m² where it is small."]}, "run_times": {"this_property": ["r²SCAN single point with electric field gradients (4 atoms, 7,680 k-points): 17 s on 16 vCPUs (AMD EPYC).", "r²SCAN single point with electric field gradients (4 atoms, 3,136 k-points): 28 s on 4 vCPUs (AMD EPYC).", "r²SCAN single point (4 atoms, 1,694 k-points): 22 s on 4 vCPUs (AMD EPYC).", "Together these used 7.9 vCPU-minutes."]}}